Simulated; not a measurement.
{"step": "SiF* → F* + Si*", "covered_by": "Cl*, 6 in the cell, or 4.8 a nm²", "face": "tetragonal WSi₂(112)", "about": "Part of a network of reactions for the thermal atomic layer deposition of WSi2 on itself. The slab was cut from the crystal at rev-vdW-DF2's lattice (a = 3.226, c = 7.858 Å), and is 8.4 Å thick, with its lowest 57% of atoms held and Si outermost. In rev-vdW-DF2 it had the lowest surface energy of 19 endings of 9 low-index faces that aren't polar, each in its smallest cell, at chemical potentials midway between those of the film's equilibria with its two neighbouring solids. In rev-vdW-DF2's tests of this slab with Cl, CO and an adatom, a finer k-mesh than the energies' moved an energy of adsorption by up to 0.005 eV (0.3%), a wider cell (where the site was the same) by 0.04 eV (2.4%), and more held layers by 0.09 eV (5.5%), where the percentages are of those energies' mean size. Its outer atoms shift off their symmetric places, in patterns that lie within 0.02 eV a cell of one another. The film is taken to be this form of the crystal, though it may grow in another, or be amorphous.", "method": "Plane-wave PAW DFT in our DFT code. rev-vdW-DF2 made the structures and vibrations, from starts that learned potentials proposed, and r²SCAN+rVV10, optB88-vdW and RPBE are single points on those structures. optB88-vdW is close kin to rev-vdW-DF2, so their agreement shows little. RPBE has no dispersion, so it binds large fragments too weakly, to the slab and to each other. A star marks what is adsorbed. Energies are electronic, with no zero-point energy unless they say so. PET-MAD ran with D3 dispersion. The slab is W24Si60, with its lowest 48 atoms held, in a cell of 1.24 nm² by 25 Å, with a dipole correction. Its k-mesh is 2×2 shifted for structures and 3×3 for energies, which are extrapolated from a Gaussian smearing of 0.2 eV. Each energy had a search for lower electronic states. rev-vdW-DF2's also tested for a magnet, and the other methods have spin only where it found one. In a bond or a structure the slab's atoms are marked (s) and the layer's (l), and z is from the slab's highest atom under the layer alone. Atoms count as bonded within 1.22 times the sum of their covalent radii plus 0.1 Å, and hollows of different stacking aren't told apart. Wavenumbers are with the slab held still, so by the reduced mass the stretch of a bond to one of its atoms is too low, by up to about half where that atom is much the lighter. The layer is held still too, so the stretch of a heavy atom's bond to one of its light atoms can be several times too low. The layer's copies are spectators, and whatever the equation names is added to them. Every structure has that same count, which stay whole on the slab but are arranged anew, and its energy is taken against the layer alone, as its own search arranged it, which needn't be the lowest way. What is added can squeeze the spectators into the rest of a small cell, which can cost more than on a wide face at this coverage. Only a metal atom that is added, bare or in a complex, may bond to spectators, and not if one of its ligands is their like. Any other bond to one counts as another species, and so as another step. Whether such a layer would form, or last at a process's temperature, isn't tested here. Each reactant and product is at its lowest found, in a cell of its own with the whole layer.", "the_layer_alone_in_rev-vdW-DF2": {"copies_by_their_bonds": {"Cl to 1 Si": 6}}, "search": "The learned potential PET-MAD began 18 scans and 40 guesses with the bonds half made, tried tops in 112 further arrangements of the spectators, and refined the lowest. DFT tried 3 of its lowest paths, and a lower one may exist. Moves between sites, of the spectators too, are taken to be faster than the step.", "known_errors": ["Against 15 barriers of small molecules on Ru, Rh, Ir and NiAl, derived from measurements (three are those of functionals that match molecular beams, one of them RPBE), the mean absolute error was 0.41 eV (46% of the mean size) in rev-vdW-DF2, 0.50 (55%) in r²SCAN+rVV10, 0.35 (39%) in optB88-vdW and 0.16 (18%) in RPBE. On average rev-vdW-DF2 put the 7 from the gas 0.56 eV (77%) too low, the 5 splittings on the surface 0.29 eV (31%) too low and the 3 recombinations 0.28 eV (22%) too high. In rev-vdW-DF2, 29 differences between them of over 0.2 eV (0.87 on average) were 58% off, and 86% had the right sign. So rev-vdW-DF2 missed our pass mark (0.2 eV and 25%, with differences under 50% off and 85% right in sign). RPBE met it. Trends between faces are barely tested. No measured case had a halogen, a precursor or a large ligand, or was on Mo or a silicide.", "That check is of clean faces. Among spectators only two values were checked, water's binding among O on Ru and CO's barrier to burning among O on Rh (with 0.44 of a layer, against the measured 0.5), and the mean absolute error was 0.18 eV (20% of the mean size) in rev-vdW-DF2, 0.33 (37%) in r²SCAN+rVV10, 0.18 (21%) in optB88-vdW and 0.27 (30%) in RPBE. These are too few for a pass.", "A lower arrangement may exist. A fragment that is no step's reactant has seldom had such a start.", "Of 161 random states and tops on covered faces, a search twice as long from another seed found one lower by over 0.1 eV for 29 (18%), by 1.12 eV at most, and only a higher one for 25. It found one for 1 of the 2 that had none.", "In 14 random cases with no spin in the narrower cells, VASP's r²SCAN+rVV10 gave the saddles' heights over their two ends within 0.008 eV of this program's on average (1.0% of their mean size), and 0.04 eV at worst."], "outcome": "The top is a saddle that was converged on DFT's forces, with a negative curvature along its mode. DFT relaxations from its two sides gave the structures before and after it. Those could stop at 0.05 eV/Å, so either may be a shelf and no true minimum.", "top_above_the_reactants_eV": {"covered": {"rev-vdW-DF2": 1.41, "r²SCAN+rVV10": 1.69, "optB88-vdW": 1.39, "RPBE": 1.57, "range": "0.30 eV, 20% of their mean size (0.30 eV without RPBE)"}, "clean": {"rev-vdW-DF2": 0.69, "r²SCAN+rVV10": 0.96, "optB88-vdW": 0.68, "RPBE": 0.73}}, "top_above_the_products_eV": {"covered": {"rev-vdW-DF2": 1.3, "r²SCAN+rVV10": 1.52, "optB88-vdW": 1.34, "RPBE": 1.14, "range": "0.38 eV, 29% of their mean size (0.22 eV without RPBE)"}, "clean": {"rev-vdW-DF2": 1.33, "r²SCAN+rVV10": 1.56, "optB88-vdW": 1.32, "RPBE": 1.4}}, "reaction_energy_eV": {"covered": {"rev-vdW-DF2": 0.11, "r²SCAN+rVV10": 0.17, "optB88-vdW": 0.05, "RPBE": 0.42, "range": "0.37 eV, 197% of their mean size (0.12 eV without RPBE)", "signs": "agree"}, "clean": {"rev-vdW-DF2": -0.64, "r²SCAN+rVV10": -0.6, "optB88-vdW": -0.65, "RPBE": -0.67}}, "rise_of_the_top_from_the_clean_face_eV": {"rev-vdW-DF2": 0.59, "r²SCAN+rVV10": 0.52, "optB88-vdW": 0.59, "RPBE": 0.86, "range": "0.34 eV, 53% of their mean size (0.07 eV without RPBE)", "signs": "agree"}, "rates": {"about": "By transition-state theory, at kT/h over the highest in free energy of the top and the two sides, with no tunnelling, diffusion or count of equivalent paths. Where two fragments meet, a constant is per site, and is to be multiplied by both coverages. The adsorbate's atoms vibrate harmonically on a rigid slab, with imaginary modes and those under 50 cm⁻¹ raised to that, which understates the entropy of what is loosely bound. They leave out the layer's own vibrations and the entropy of its arrangements.", "°C": [200, 300, 400], "forward": {"rev-vdW-DF2_zero_point_change_to_the_top_eV": -0.03, "rev-vdW-DF2_prefactor_over_the_top_at_300_°C_per_s": "2.7e+12", "log10_rate_constant_per_s": {"rev-vdW-DF2": [-2.3, 0.3, 2.1], "r²SCAN+rVV10": [-5.3, -2.2, 0.0], "optB88-vdW": [-2.1, 0.5, 2.3], "RPBE": [-4.0, -1.1, 0.9], "range": [3.2, 2.7, 2.3], "range_without_RPBE": [3.2, 2.7, 2.3]}}, "backward": {"rev-vdW-DF2_zero_point_change_to_the_top_eV": -0.02, "rev-vdW-DF2_prefactor_over_the_top_at_300_°C_per_s": "3.1e+12", "log10_rate_constant_per_s": {"rev-vdW-DF2": [-1.2, 1.2, 2.9], "r²SCAN+rVV10": [-3.5, -0.7, 1.3], "optB88-vdW": [-1.5, 0.9, 2.7], "RPBE": [0.5, 2.6, 4.1], "range": [4.0, 3.3, 2.8], "range_without_RPBE": [2.3, 1.9, 1.6]}}}, "in_rev-vdW-DF2": {"apart": {"SiF*": "Si to 4 Si and 2 W", "F*": "F to 1 Si", "Si*": "Si to 5 Si and 2 W"}, "along_the_path": {"before": {"eV_against_the_top_on_the_structures_mesh": -1.41, "parting_F1–Si2_Å": 1.61, "bonded": "Si to 4 Si and 2 W"}, "top": {"eV_against_the_top_on_the_structures_mesh": 0.0, "parting_F1–Si2_Å": 1.99, "bonded": "F to 1 Si; Si to 5 Si and 2 W"}, "after": {"eV_against_the_top_on_the_structures_mesh": -0.75, "parting_F1–Si2_Å": 2.94, "bonded": "F to 1 Si; Si to 4 Si and 2 W"}}, "at_the_top": {"bonds_to_the_slab_Å": {"F1–Si(s)": [1.84], "Si2–Si(s)": [2.32, 2.49, 2.54, 2.73, 2.9], "Si2–W(s)": [2.87, 3.02]}, "own_bonds_Å": {"F1–Si2": 1.99}, "bader_charge_e": -0.58, "bader_charges_e": {"F1": -0.89, "Si2": 0.31}, "work_function_eV": {"the_layer_alone": 5.74, "with_it": 5.71}, "wavenumbers_cm-1": "118i 142 211 261 280 384", "to_the_nearest_spectators_Å": ["F1–Cl(l) 2.72", "Si2–Cl(l) 3.47", "Si2–Cl(l) 4.44"], "structure_Å": "F1 0.00 0.00 1.50; Si2 1.49 -0.45 0.25; Si(s) -1.11 0.84 0.30; Si(s) 1.38 -0.40 -2.06; W(s) 0.62 2.00 -1.28; W(s) 3.80 -1.17 -1.28; Si(s) -0.25 -2.08 -0.60; Si(s) 3.06 1.28 -0.61; Si(s) 2.43 -3.01 0.05; Cl(l) -1.97 1.81 1.98; Cl(l) 2.54 -3.17 2.13; Cl(l) 5.41 0.48 2.12"}}, "doubts": ["Some of these results are doubtful; see the notes after them."], "notes_on_the_results": {"doubts": ["SiF* on the clean face moves distant atoms of the slab by up to 0.41 Å, so its energy may include a change of the face itself.", "F*, with the layer, moves an atom of the slab by about 1.31 Å, so it doesn't simply lie on the face as that was cut.", "The clean face's top moves distant atoms of the slab by up to 0.45 Å, so its energy may include a change of the face itself."]}, "run_times": ["a search for a fragment's layers with the learned potential PET-MAD (102 atoms): 2,910 s on 16 vCPUs (AMD EPYC).", "anneals by molecular dynamics, and relaxations with a learned potential, and not DFT (90 atoms): 103 s on one shared H100.", "relaxations with a learned potential, and not DFT (90 atoms): 1 s on one shared H100.", "rev-vdW-DF2 relaxation of a slab in our DFT code, 3 runs (90 atoms): 86 to 184 s each on 16 vCPUs (AMD EPYC, Intel Xeon).", "rev-vdW-DF2 single point on a slab in our DFT code, with a search for lower electronic states, 3 runs (90 to 92 atoms): 26 to 297 s each on 16 vCPUs (AMD EPYC).", "a search for a fragment's poses with the learned potential PET-MAD (86 atoms): 156 s on 16 vCPUs (AMD EPYC).", "a search for a step's saddles with the learned potential PET-MAD, 2 runs (86 to 92 atoms): 744 to 1,389 s each on 16 vCPUs (AMD EPYC).", "a search for a fragment's poses among spectators with the learned potential PET-MAD (92 atoms): 208 s on 16 vCPUs (AMD EPYC).", "rev-vdW-DF2 search for a saddle and its ends in our DFT code, with the learned potential PET-MAD choosing the steps (92 atoms): 867 s on 16 vCPUs (Intel Xeon).", "r²SCAN+rVV10 single point on a slab in our DFT code, with a search for lower electronic states, 2 runs (90 to 92 atoms): 116 to 141 s each on 16 vCPUs (AMD EPYC).", "optB88-vdW single point on a slab in our DFT code, with a search for lower electronic states, 2 runs (90 to 92 atoms): 40 to 46 s each on 16 vCPUs (AMD EPYC).", "RPBE single point on a slab in our DFT code, with a search for lower electronic states, 2 runs (90 to 92 atoms): 36 to 61 s each on 16 vCPUs (AMD EPYC, Intel Xeon).", "rev-vdW-DF2 force constants of an adsorbate by finite differences in our DFT code (92 atoms): 145 s on 16 vCPUs (AMD EPYC)."]}